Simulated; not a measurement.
{"material": "Hf0.5Zr0.5O2 with Ga on 12.5% of the cation sites and compensating vacancies on 3.12% of the O sites, as a (001) film at 0% biaxial strain", "series": ["Hf0.5Zr0.5O2 with 2n Ga on cation sites and n anion vacancies, in a cell of 32 formula units, as a (001) film at 0% strain: the number n changes", "Hf0.5Zr0.5O2 with 4 X on cation sites and 2 anion vacancies, in a cell of 32 formula units, as a (001) film at 0% strain: the element X changes", "Fluorite oxides with 4 Ga on cation sites and 2 anion vacancies, in a cell of 32 formula units, as a (001) film at 0% strain: the host changes", "Hf0.5Zr0.5O2 with 4 Ga on cation sites and 2 anion vacancies, in a cell of 32 formula units, as a (001) film: the strain changes"], "method": "Plane-wave PAW DFT in our DFT code, with static nuclei, in a neutral periodic cell of 32 formula units, Hf14Zr14Ga4O62. Structures were searched with the learned potential PET-MAD, which also proposed the steps, and relaxed on r²SCAN+rVV10's forces at the k-point (¼, ¼, ¼). Values in r²SCAN, PBEsol and LDA are each relaxed again in that functional, on its own lattice, and HSE06's are single points on the r²SCAN+rVV10 structures. Energies, gaps and charges are taken on four k-points that include Γ, after a search for lower electronic states, which also tries spin in the main method, and in the others if the gap is narrow. A gap is between the last filled and the first empty level there, a defect's included. The smooth cutoff is centred at 570 eV, or 510 eV in HSE06. The film is a bulk cell with no surfaces, whose plane is held at this strain from the same composition's stress-free polar phase (positive is tensile). It can stretch and shear out of that plane. The polar phase's long axis is a, its polar and spacer layers alternate along b, and its polar axis is c. Space groups are those of the pure oxides. The starting state was tested for a plateau by relaxing its atoms further, towards 0.001 eV/Å, and then its cell if they moved, and any fall of over 0.5 meV per formula unit was kept. The reversed states and any minimum on a route weren't tested so. The cations are in one fixed quasi-random arrangement. Coordinations are Hoppe's effective ones, with their weighted bond lengths. The dopants' and vacancies' sites aren't searched again in the reversed state, so it can differ in energy. Uniform reversal is a climbing elastic band on which the rows of anions along c are held in step, as is the ions' net shift along a and b. The atoms are otherwise free. A barrier is its top over the starting state. That top wasn't tested for a second unstable direction, so a lower way may lie beside it. The polarisation is half the charge that a reversal moves along c, by Berry phases. Those phases, and the images' and the reversed state's energies, are at (¼, ¼, ¼). The steepest slope is the field along c at which the band's own path would run downhill throughout. Nothing is relaxed in a field, so it only estimates the intrinsic coercive field. Real films switch by nuclei and moving walls, at lower fields. The free path holds no atoms, and its barrier depends on the cell's size. It was searched with PET-MAD, on which its way between the saddles rests. The other methods have only the saddle that is highest in the main one.", "known_errors": ["The checks against measurements give mean differences, for r²SCAN+rVV10 unless another method is named. Our marks were set beforehand. A value's is in brackets, and changes between compositions or stresses have to be within 50% of their size, with 80% going the right way.", "The polarisation by the tetragonal route, against spontaneous ones inferred from Y-doped HfO2 films: 12% off on 3 values (mark 20%). This met our marks.", "That polarisation, against √3 times the remanent one of (111) HfO2 films with Ce, Y or Zr: 2.1 times as large on 5 values (mark 20%); the changes are 46% off; 2 of 2 go the right way. This missed our marks. A remanent value counts only the part of a film that is polar and switches.", "The steepest slope of a uniform reversal's energy against its polarisation, on the route where it's least, against the coercive fields along c of (111) HfO2 films with Ce, Y or Zr: 7.7 times as large on 5 values (mark 50%). This missed our marks. Films switch by nuclei and moving walls.", "Barriers have no measured values. Other dopants weren't checked, nor the effects of vacancies or strain.", "VASP's r²SCAN+rVV10 differs by 4% on 22 barriers (of 74 meV per formula unit on average).", "In undoped crystals, on 24 barriers (of 106 meV per formula unit on average), the differences from the RPA are 5% for r²SCAN+rVV10, 7% for r²SCAN, 5% for PBEsol, 9% for LDA and 12% for HSE06.", "The free path is searched twice, the second time harder, and the lower sound one is kept. ", "Our DFT code warns that the Berry phases' mesh is coarse, but 2×2×4 k-points changed 15 polarisations by 0.3% at most.", "Another quasi-random arrangement of the dopants changed 48 uniform barriers by 11% on average, and 37 meV per formula unit at most."], "starting_state": {"r²SCAN+rVV10": {"a_b_c_A": [5.251, 5.015, 5.061], "angles_deg": [89.6, 89.1, 90.0], "volume_per_cation_site_A3": 33.32, "by_element": {"Ga": {"coordination": 5.1, "bond_A": 1.96, "bader_charge_e": 2.0}, "Hf": {"coordination": 6.4, "bond_A": 2.116, "bader_charge_e": 2.72}, "Zr": {"coordination": 6.4, "bond_A": 2.129, "bader_charge_e": 2.68}, "O": {"coordination": 3.2, "bond_A": 2.101, "bader_charge_e": -1.35}}, "mean_anion_shifts_from_fluorite_A": {"tetragonal_along_a": 0.381, "polar_along_c": 0.194, "antipolar_along_c": 0.234}, "mean_stress_in_the_plane_GPa": -0.1}, "gap_eV": {"r²SCAN+rVV10": 4.3, "HSE06": 5.44}}, "uniform_reversal": {"by the tetragonal structure": {"motion": "The threefold oxygens go back through their fluorite sites, and the same layers end polar.", "no_band_to_a_reversed_state": "In r²SCAN+rVV10 the reversed state relaxed to a structure nearer to the tetragonal phase. It ended 0.32 Å rms from the pure tetragonal phase, with 2 atoms over 0.7 Å from its sites, and 15% of the way to the monoclinic phase.", "r²SCAN+rVV10": {"tetragonal_minimum": "a distorted one, in which only 52% of the Hf and Zr that could have eight bonds keep them", "anions'_mean_travel_against_the_cations_A": 0.187, "effective_charge_of_an_anion_over_that_travel_e": -1.98, "images": {"charge_switched_uC_per_cm2": [0.0, 5.1, 11.0, 18.2, 23.0, 28.8, 34.3], "energy_meV_per_formula_unit": [0.0, 3.1, 8.9, 11.7, 11.1, 8.9, 7.1], "largest_force_left_eV_per_A": 0.03}}, "top": {"r²SCAN+rVV10": {"a_b_c_A": [5.251, 5.015, 5.071], "angles_deg": [89.8, 87.7, 90.0], "volume_per_cation_site_A3": 33.36, "by_element": {"Ga": {"coordination": 4.5, "bond_A": 1.918, "bader_charge_e": 2.0}, "Hf": {"coordination": 6.2, "bond_A": 2.115, "bader_charge_e": 2.73}, "Zr": {"coordination": 6.2, "bond_A": 2.121, "bader_charge_e": 2.68}, "O": {"coordination": 3.0, "bond_A": 2.09, "bader_charge_e": -1.35}}, "mean_anion_shifts_from_fluorite_A": {"tetragonal_along_a": 0.349, "polar_along_c": 0.092, "antipolar_along_c": 0.125}, "mean_stress_in_the_plane_GPa": -0.3}, "gap_eV": {"r²SCAN+rVV10": 4.32, "HSE06": 5.45}}}, "with the layers changing roles": {"motion": "The spacer layers turn polar as the polar ones turn into spacers. Halfway is the Pbcn structure, or the tetragonal one where the antipolar shift vanishes.", "no_band_to_a_reversed_state": "In r²SCAN+rVV10 the reversed state relaxed to a structure nearer to the tetragonal phase. It ended 0.33 Å rms from the pure tetragonal phase, with 3 atoms over 0.7 Å from its sites, and 13% of the way to the polar phase."}, "across the cation planes": {"motion": "The threefold oxygens go on through a plane of cations, by the Pbcm structure. That moves charge the opposite way to the other two routes.", "barrier_meV_per_formula_unit": {"r²SCAN+rVV10": 147.4, "r²SCAN": 161.1, "PBEsol": 143.9, "LDA": 137.5, "HSE06": 174.3}, "polarisation_uC_per_cm2": {"r²SCAN+rVV10": 76.3, "r²SCAN": 77.5, "PBEsol": 75.6, "LDA": 75.6}, "steepest_slope_as_a_field_there_and_back_MV_per_cm": {"r²SCAN+rVV10": [17.4, 13.5], "r²SCAN": [18.3, 13.9], "PBEsol": [16.8, 13.2], "LDA": [17.1, 13.7]}, "reversed_state's_energy_meV_per_formula_unit": {"r²SCAN+rVV10": 18.2, "r²SCAN": 17.2, "PBEsol": 16.7, "LDA": 18.0}, "r²SCAN+rVV10": {"anions'_mean_travel_against_the_cations_A": 0.813, "effective_charge_of_an_anion_over_that_travel_e": -2.01, "images": {"charge_switched_uC_per_cm2": [0.0, 7.4, 16.9, 28.5, 41.4, 55.6, 68.9, 81.1, 101.3, 117.4, 132.0, 144.4, 152.6], "energy_meV_per_formula_unit": [0.0, 10.1, 41.7, 79.1, 110.8, 134.4, 144.8, 147.5, 133.0, 98.0, 62.0, 28.2, 18.2], "largest_force_left_eV_per_A": 0.04}}, "top": {"r²SCAN+rVV10": {"a_b_c_A": [5.251, 5.015, 4.979], "angles_deg": [90.4, 90.7, 90.0], "volume_per_cation_site_A3": 32.78, "by_element": {"Ga": {"coordination": 4.8, "bond_A": 1.961, "bader_charge_e": 1.98}, "Hf": {"coordination": 6.5, "bond_A": 2.135, "bader_charge_e": 2.72}, "Zr": {"coordination": 6.1, "bond_A": 2.127, "bader_charge_e": 2.67}, "O": {"coordination": 3.1, "bond_A": 2.1, "bader_charge_e": -1.34}}, "mean_anion_shifts_from_fluorite_A": {"tetragonal_along_a": 0.373, "polar_along_c": 0.611, "antipolar_along_c": 0.614}, "mean_stress_in_the_plane_GPa": 3.1}, "gap_eV": {"r²SCAN+rVV10": 4.01, "HSE06": 5.09}}}}, "lowest_free_path_found": {"search": "PET-MAD relaxed 2 paths, towards 1 reversed state. The one that was kept, by its r²SCAN+rVV10 top, began as the route across the cation planes, taken by single rows of oxygen. It has 9 high summits in PET-MAD, of which r²SCAN+rVV10 refined 1.", "barrier_meV_per_formula_unit": {"r²SCAN+rVV10": 67.6, "r²SCAN": 72.7, "PBEsol": 62.2, "LDA": 58.7, "HSE06": 75.8}, "r²SCAN+rVV10": {"barrier_eV_per_cell": 2.16, "barrier_over_the_lowest_uniform_one": 0.46, "rows_of_oxygen_at_the_top": {"under a fifth of the way": 1, "on their way": 4, "over four fifths of the way": 3}}, "top": {"r²SCAN+rVV10": {"a_b_c_A": [5.251, 5.015, 5.058], "angles_deg": [93.5, 90.3, 90.0], "volume_per_cation_site_A3": 33.24, "by_element": {"Ga": {"coordination": 5.1, "bond_A": 1.97, "bader_charge_e": 2.0}, "Hf": {"coordination": 6.4, "bond_A": 2.121, "bader_charge_e": 2.72}, "Zr": {"coordination": 6.5, "bond_A": 2.139, "bader_charge_e": 2.68}, "O": {"coordination": 3.2, "bond_A": 2.108, "bader_charge_e": -1.35}}, "mean_anion_shifts_from_fluorite_A": {"tetragonal_along_a": 0.247, "polar_along_c": 0.765, "antipolar_along_c": 0.748}, "mean_stress_in_the_plane_GPa": 1.9}, "gap_eV": {"r²SCAN+rVV10": 4.17, "HSE06": 5.31}}}, "changes": {"from": "Hf0.5Zr0.5O2 with Ga on 12.5% of the cation sites and compensating vacancies on 3.12% of the O sites, stress-free", "the barrier to uniform reversal across the cation planes, in meV per formula unit": {"r²SCAN+rVV10": 5.5, "r²SCAN": 8.2, "PBEsol": 6.1, "LDA": 3.7, "HSE06": 4.2, "methods_agree_on_the_sign": "yes", "note": "The other case's record lists a doubt on this."}, "the barrier on the lowest free path found, in meV per formula unit": {"r²SCAN+rVV10": 3.5, "r²SCAN": 5.4, "PBEsol": 3.6, "LDA": 1.1, "HSE06": 4.0, "methods_agree_on_the_sign": "too close to tell", "note": "The other case's record lists a doubt on this."}, "the polarisation that reverses across the cation planes, in μC/cm²": {"r²SCAN+rVV10": 0.1, "r²SCAN": 0.2, "PBEsol": 0.1, "LDA": 0.1, "methods_agree_on_the_sign": "too close to tell", "note": "The other case's record lists a doubt on this."}}, "r²SCAN+rVV10_structure_at_the_top_across_the_cation_planes": {"cell_A": [[10.503, 0.0, 0.0], [0.0, 10.03, 0.0], [-0.129, -0.061, 9.957]], "fractional_positions": {"Ga": "0.9924 0.0286 0.9652; 0.2268 0.4891 0.2851; 0.5328 0.4965 0.4370; 0.5019 0.7230 0.7190", "Hf": "0.0174 0.0062 0.4692; 0.9808 0.2415 0.7142; 0.0071 0.5085 0.4707; 0.9882 0.7367 0.2196; 0.2695 0.2467 0.4798; 0.2668 0.7437 0.4557; 0.4796 0.2473 0.2130; 0.4859 0.2525 0.7127; 0.5198 0.5140 0.9756; 0.4888 0.7383 0.2367; 0.7258 0.0049 0.7248; 0.7652 0.2450 0.9694; 0.7640 0.2299 0.4714; 0.7744 0.7501 0.9736", "Zr": "0.9857 0.2357 0.2134; 0.0192 0.5106 0.9626; 0.9849 0.7444 0.7163; 0.2332 0.0127 0.2376; 0.2390 0.0218 0.7299; 0.2600 0.2467 0.9824; 0.2349 0.5199 0.7167; 0.2631 0.7185 0.9856; 0.5042 0.0124 0.9621; 0.5119 0.0142 0.4745; 0.7301 0.0123 0.2008; 0.7402 0.5102 0.2150; 0.7305 0.5127 0.7350; 0.7583 0.7322 0.4852", "O": "0.1181 0.1192 0.0871; 0.1255 0.1566 0.3459; 0.1258 0.1505 0.5930; 0.1223 0.1408 0.8431; 0.0527 0.4190 0.2547; 0.1944 0.4307 0.4792; 0.0531 0.4266 0.7314; 0.2015 0.4304 0.9481; 0.1195 0.6432 0.0984; 0.1257 0.6445 0.3474; 0.1146 0.6453 0.5917; 0.1289 0.6567 0.8439; 0.0548 0.9196 0.2622; 0.2053 0.9304 0.4714; 0.0820 0.9131 0.7039; 0.3125 0.8957 0.9063; 0.3676 0.0976 0.0994; 0.3764 0.1126 0.3497; 0.3765 0.0980 0.5997; 0.3755 0.1367 0.8478; 0.2963 0.3284 0.2288; 0.4533 0.3344 0.4878; 0.3046 0.3318 0.6951; 0.4387 0.3324 0.0094; 0.3964 0.6245 0.0956; 0.3788 0.5864 0.3571; 0.3494 0.6780 0.6248; 0.3797 0.6075 0.8503; 0.2993 0.8227 0.2291; 0.4502 0.8301 0.4390; 0.6186 0.1558 0.0915; 0.6234 0.1346 0.3449; 0.6251 0.1506 0.6012; 0.6182 0.1478 0.8473; 0.5575 0.4287 0.2206; 0.6982 0.4146 0.4444; 0.5515 0.4262 0.7675; 0.7023 0.4327 0.9761; 0.6332 0.6547 0.0959; 0.6315 0.6486 0.3463; 0.6091 0.6242 0.5941; 0.6276 0.6598 0.8497; 0.5474 0.9178 0.1789; 0.6842 0.9157 0.5166; 0.5322 0.9082 0.7491; 0.6883 0.9294 0.9685; 0.8692 0.0991 0.0887; 0.8732 0.1017 0.3437; 0.8731 0.0913 0.5980; 0.8716 0.1031 0.8423; 0.8067 0.3207 0.1972; 0.9399 0.3214 0.4972; 0.7991 0.3245 0.7320; 0.9545 0.3207 0.9773; 0.8806 0.6031 0.0924; 0.8771 0.6095 0.3453; 0.8652 0.5934 0.5980; 0.8784 0.6071 0.8477; 0.8080 0.8303 0.2000; 0.9355 0.8256 0.4946; 0.8036 0.8234 0.7398; 0.9649 0.8459 0.9716"}}, "notes_on_the_results": {"doubts": ["On the route across the cation planes, in r²SCAN+rVV10, r²SCAN, PBEsol and LDA, an atom ends on another site than its own, as when it fills a vacancy. That hop is part of the route's energies and of the charge that it moves."]}, "run_times": ["tighter r²SCAN+rVV10 relaxations of the phases in our DFT code, 6 runs (94 atoms): 53 to 101 s each on 8 vCPUs (AMD EPYC, AMD EPYC 9755).", "one route's r²SCAN+rVV10 relaxations and elastic bands in our DFT code, with starts and steps from PET-MAD, 3 runs (94 atoms): 412 to 1,337 s each on 8 vCPUs (AMD EPYC 9755).", "a search for paths with PET-MAD, and its r²SCAN+rVV10 saddles in our DFT code, 2 runs (94 atoms): 742 to 1,206 s each on 16 vCPUs (AMD EPYC 9755).", "r²SCAN+rVV10 single points in our DFT code, with a search for lower electronic states and Bader charges (94 atoms): 1,900 s on 8 vCPUs (AMD EPYC 9755).", "the phases, bands and saddle relaxed again in r²SCAN, in our DFT code, with steps from PET-MAD (94 atoms): 1,341 s on 8 vCPUs (AMD EPYC 9755).", "tighter r²SCAN relaxations of the phases in our DFT code (94 atoms): 268 s on 8 vCPUs (AMD EPYC 9755).", "r²SCAN single points in our DFT code, with a search for lower electronic states (94 atoms): 792 s on 8 vCPUs (AMD EPYC 9755).", "the phases, bands and saddle relaxed again in PBEsol, in our DFT code, with steps from PET-MAD (94 atoms): 859 s on 8 vCPUs (AMD EPYC 9755).", "tighter PBEsol relaxations of the phases in our DFT code (94 atoms): 188 s on 8 vCPUs (AMD EPYC 9755).", "PBEsol single points in our DFT code, with a search for lower electronic states (94 atoms): 144 s on 8 vCPUs (AMD EPYC 9755).", "the phases, bands and saddle relaxed again in LDA, in our DFT code, with steps from PET-MAD (94 atoms): 913 s on 8 vCPUs (AMD EPYC 9755).", "tighter LDA relaxations of the phases in our DFT code (94 atoms): 238 s on 8 vCPUs (AMD EPYC 9755).", "LDA single points in our DFT code, with a search for lower electronic states (94 atoms): 171 s on 8 vCPUs (AMD EPYC 9755).", "HSE06 single points in our DFT code, with a search for lower electronic states (94 atoms): 64 s on one H100.", "r²SCAN+rVV10 single points in our DFT code, with a search for lower electronic states and Berry phases (94 atoms): 1,310 s on 8 vCPUs (AMD EPYC 9755).", "r²SCAN single points in our DFT code, with a search for lower electronic states and Berry phases (94 atoms): 768 s on 8 vCPUs (AMD EPYC 9755).", "PBEsol single points in our DFT code, with a search for lower electronic states and Berry phases (94 atoms): 246 s on 8 vCPUs (AMD EPYC 9755).", "LDA single points in our DFT code, with a search for lower electronic states and Berry phases (94 atoms): 255 s on 8 vCPUs (AMD EPYC 9755)."]}